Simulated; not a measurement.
{"formula": "Fe5Al8", "space_group": "I-43m", "property": "dilute substitutional solute", "of": {"solute": "Mo"}, "method": {"name": "r²SCAN supercell, relaxed in a fixed cell and corrected for its strain", "program": "dft", "known_error": "In pure non-magnetic metals, plain r²SCAN missed 22 measured heats of solution by 0.13 eV on average and up to 0.5, 32 changes of volume by 0.6 Å³ and up to 3.8, with transition metals' the worst, and 18 bindings with a vacancy by 0.07 eV and up to 0.2, and all three heats at saturation were 0.3 to 0.7 eV too high; no compound was checked; no magnet was checked in this functional."}, "notes": ["One atom of Mo took the place of one of Fe or Al in an antiferromagnetic supercell of 104 atoms that repeats every 12.5 Å, and the atoms were relaxed in the fixed cell. Each of four unlike sites was calculated.", "An element's sites are numbered in the order in which the structure lists them.", "The remaining notes are on the crystal's structure and ground state.", "r²SCAN puts the magnetic metals Cr, Fe and Co too low in energy beside many of their compounds, so one that has been made can seem unstable, most of all where that element is among its competing phases.", "r²SCAN can give a metal moments that are too large, or that the real one lacks, and can choose the wrong order."], "structure": {"cell": {"a": 8.81}, "sites": [["Fe", "8c", 0.1688, 0.1688, 0.1688], ["Fe", "12e", 0.3593, 0, 0], ["Al", "8c", 0.3944, 0.3944, 0.3944], ["Al", "24g", 0.1893, 0.1893, 0.4621]], "relaxed_in": "r²SCAN", "starting_structure": "a calculated one from the Materials Project"}, "values": {"replaces": "Fe", "site": ["Fe", "12e", 0.3593, 0, 0], "heat_of_solution_from_its_element_eV": -0.13, "chemical_potential_of_the_replaced_atom_for_that_heat_from_its_element_eV": -0.25, "heat_of_solution_at_saturation_eV": 0.57, "change_of_volume_Å3_per_solute_atom": 8.3, "solute_moment_μB": 0.5}, "ground_state": {"method": "r²SCAN", "program": "dft", "energy_above_hull_meV_per_atom": 44, "magnetic_order": "antiferromagnetic"}, "notes_on_the_results": {"notes": ["Its heat of solution on Fe2 is −0.13 eV, counted from bcc Mo (space group Im-3m), so dissolving it gives off heat. By these energies the host lies above a mixture of other phases, and so can't grow in equilibrium. The conditions that those would set stand in for its growth, with a chemical potential, counted from the element at 0 K, of −0.25 eV for Fe. The heat would be −0.09 eV on Fe1, 0.52 eV on Al2 and 1.11 eV on Al1. At saturation the heat on Fe2 is 0.57 eV, with chemical potentials, counted from the elements at 0 K, of −0.69 eV for Mo and −0.25 eV for Fe, in equilibrium with solid FeAl₂ (structure by analogy), solid Fe₃Al₄ (structure by analogy) and solid Mo₃Al₈ from the Materials Project. That heat depends on how stable solid FeAl₂ and solid Fe₃Al₄ really are, for which only a predicted structure was used. The higher the heat at saturation, the less dissolves. The host lies 44 meV per atom above its competing phases of other formulas, and is taken as level with them for the chemical potentials, which is a convention: setting them by the host and some of those phases could move a heat by many times that much.", "With the Mo on Fe2, relaxing moves the nearest atoms: 3 Fe by 0.09 Å outwards on average; 10 Al by between 0.03 Å inwards and 0.08 Å outwards. The Mo ends 0.03 Å off the site, and as nearest neighbours has 3 Fe at 2.58 to 2.78 Å and 10 Al at 2.59 to 2.82 Å. By the cell's stress and the host's bulk modulus, each atom of Mo would swell the crystal by 8.3 Å³, or 63% of a mean atom's volume. For the fixed cell's strain, 0.01 eV has been taken off its energy there. For a large misfit, larger cells changed the heats by up to 0.2 eV in our three tests, and may change them by more. The Mo has a moment of 0.46 μB. A real solute's may fluctuate or be screened, which this calculation can't show, and its size and heat depend on it. The cell has a net moment of 1.14 μB, against the solute's.", "On Fe1 the Mo would change the volume by +8.9 Å³, has a moment of 0.42 μB, and has 10 Al at 2.59 to 3.10 Å and 3 Fe at 2.82 Å. On Al2 it would change the volume by +4.3 Å³, has a moment of 0.25 μB, and has 6 Fe at 2.56 to 2.93 Å and 5 Al at 2.60 to 2.64 Å. On Al1 it would change the volume by +5.6 Å³, has a moment of 0.47 μB, and has 6 Al at 2.59 to 2.66 Å and 6 Fe at 2.64 to 2.72 Å.", "No site between the atoms was calculated. Each cell was relaxed again after the Mo had been pushed 0.3 Å off its place, so that no symmetry could hold it. That gained no more than 0.02 eV. A lower form may still have been missed. Zero-point motion and the entropy of vibrations are left out."]}, "run_times": {"this_property": ["Choice of a supercell: 2 s on 16 vCPUs (AMD EPYC).", "r²SCAN single point (52 atoms, 250 k-points, spin-polarised): 65 s on 16 vCPUs (AMD EPYC).", "r²SCAN single point, 14 runs (spin-polarised): from 41 s (52 atoms, 250 k-points) to 8.4 min (104 atoms, 5×5×5 k-mesh) on 16 vCPUs (AMD EPYC), summing to 32 min.", "r²SCAN relaxation in a fixed cell, 12 runs (104 atoms, 16 k-points, spin-polarised): from 67 s (4 steps) to 5.2 min (5 steps) on 16 vCPUs (AMD EPYC), summing to 30 min.", "Together these used 17 vCPU-hours.", "Its runs, timed or not, include those on the perfect crystal, but not any shared ones behind its elements' energies and its competing phases."]}}